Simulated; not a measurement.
{"formula": "Hf3VS8", "space_group": "C2/m", "property": "magnetocrystalline anisotropy and orbital moments", "method": {"name": "r²SCAN with spin–orbit coupling, in the projected form, by second variation, summed by tetrahedra", "program": "dft", "known_error": "On 20 ferromagnetic metals in our tests, given their measured structures and orders, it had the measured easy direction for 16 and the anisotropy constant within a factor of two for 10, but another order can reverse its sign. r²SCAN has no unique form for spins that can tilt. On 60 random magnets with small cells, in the DFT code but with smearing, older PAW data and coarser k-meshes, the spin–orbit part in its multicollinear form, which we trust less, differed from the projected form's by a median of 21%, and had the other sign for 6. In the projected form, second variation came within 10% of self-consistent runs for 56 of the 58 of those that had both."}, "notes": ["These values belong to the calculated collinear order, which may well not be the real one, and another order would have others.", "With so heavy an element, second variation can be a third off a self-consistent result.", "The anisotropy is for 0 K, and includes the dipolar energy. We haven't tested the orbital moments against measurements.", "An element's sites are numbered as they come in the structure.", "The remaining notes are on the crystal's structure and ground state.", "r²SCAN+rVV10 can give a metal moments that are too large, or that the real one lacks, and can choose the wrong order."], "caution": "The crystal's structure or ground state is in some doubt; see the notes after the results.", "values": {"anisotropy_constant_MJ_per_m3": 0.075, "anisotropy_energy_meV_per_magnetic_atom": 0.12, "easy_axis": "[0.46 0 1]", "hard_axis": "[1 0 −0.63]", "direction_is_clear_of_the_k_point_error": true, "orbital_moments_μB": {"spins along [0.46 0 1]": {"V": -0.027, "S1": 0.002, "S2": 0.003, "S3": 0.001}, "spins along b": {"V": -0.021, "S1": 0.001, "S2": 0.001, "S3": 0.002}}}, "structure": {"cell": {"a": 12.325, "b": 7.121, "c": 7.266, "beta": 124.7}, "sites": [["Hf", "2a", 0, 0, 0], ["Hf", "4e", 0.25, 0.25, 0], ["V", "2b", 0, 0.5, 0], ["S", "4i", 0.2491, 0, 0.2451], ["S", "4i", 0.26, 0, 0.7616], ["S", "8j", 0.0001, 0.2606, 0.7636]], "relaxed_in": "r²SCAN+rVV10", "starting_structure": "a calculated one from the Alexandria database"}, "ground_state": {"method": "r²SCAN+rVV10", "program": "dft", "energy_above_hull_meV_per_atom": 67, "magnetic_order": "ferromagnetic", "kind_of_order_is_decided_in_this_method": false}, "notes_on_the_results": {"notes": ["Spin–orbit coupling is added to the collinear state by second variation. In r²SCAN the spin moments within atomic spheres are V 1.06 μB.", "The easiest direction is [0.46 0 1]. Spins along b cost 0.123 meV per magnetic atom more, and along [1 0 −0.63], the hardest, 0.185. The barrier between the first two is K = 0.075 MJ/m³, to within about 0.013 from the k-points and how they are summed.", "In meV per magnetic atom, the energy along b less that along [0.46 0 1] is made of +0.113 from spin–orbit coupling in second variation with smearing, +0.010 from removing the smearing and +0.000 from the dipolar fields between the atoms (without a sample's shape). Half the change in each element's spin–orbit energy is Hf +0.022, V +0.047, S +0.038. That splits what two elements cause together equally between them, and would add up to the first part if second order were exact.", "Orbital moments are means over a site's atoms, projected on orthogonalised (Löwdin) atomic orbitals, in second variation, and positive where parallel to the atom's spin.", "The dipolar part is summed over the spin density of the run without spin–orbit coupling. It leaves out each atom's field on itself, taking an atom to be all the points that lie nearest to it.", "In its projected form, r²SCAN sees the spin density only along the direction that is being tested, so a tilt of the spins away from that direction has no exchange field.", "The finest k-mesh has 1,296 points. The directions' energies are summed on it by tetrahedra, which have no smearing but converge more slowly with the k-mesh. The density, the spin and orbital moments and the elements' shares have a Gaussian smearing of 0.1 eV. The PAW data and the cutoff, of 429 eV, are the defaults of the DFT code.", "The remaining notes are on the crystal's structure and ground state.", "The crystal's structure is within 0.1 Å of space group R-3m.", "The magnetic order is undecided, since the lowest states are too close to rank with confidence.", "The ground state's bands, in r²SCAN+rVV10, touch or overlap only slightly, and that functional can close a real gap."]}, "run_times": {"this_property": ["r²SCAN single point (12 atoms, 162 k-points, spin-polarised): 3.5 min on 8 vCPUs (Intel Xeon).", "NumPy and SciPy, dipolar sum over the spin density: 9 s on 8 vCPUs (Intel Xeon).", "r²SCAN single point with force-theorem magnetic anisotropy, continued from the converged state (12 atoms, 162 k-points, 1,296-point k-mesh for the non-self-consistent bands, spin-polarised): 9.8 min on 8 vCPUs (Intel Xeon).", "Together these used 1.8 vCPU-hours."]}}